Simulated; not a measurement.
{"formula": "InAs", "space_group": "F-43m", "property": "point defect", "of": {"defect": "Sn on As's site"}, "method": {"name": "r²SCAN+rVV10 supercell at one k-point, searched from several starting structures in PBEsol, corrected for its size, and set against HSE06's band edges", "program": "VASP 6.6.1, with our DFT code for the band edges and the permittivity, and pydefect 0.10.1 for the correction", "known_error": "Twenty-four acceptors' levels were 0.26 eV from measured ones on average, and mostly too deep; formation energies were 0.5 eV off for Schottky and Frenkel pairs, nearly all in halides, and a like calculation of neutral oxygen vacancies was 0.8 eV off. This method failed a later check on impurities in Ge, which was that check's only host with a gap under 1 eV. It missed 7 of 21 measured levels, and we allowed at most a fifth. With each missed one put at a band edge, it was off by 24% of the gap on average, and a guess of mid-gap by 23%. That leaves out 9 more, which it hadn't settled or hadn't been run for."}, "notes": ["Charges from +1 to −1 were calculated, in a supercell of 54 atoms whose images lie 12.9 Å apart. There, at one mean-value k-point, away from Γ, VASP relaxed nine defect structures with PBEsol, and then, with r²SCAN+rVV10, the best at each charge that the defect held. A relaxation stops, often at its first step in the second functional, once it is predicted to gain under 4 meV more in the first or 8 meV in the second, and that gain is counted. One that runs out of steps may have up to 50 meV left. The size correction (after Kumagai and Oba) uses a static permittivity of 14.9, from our DFT code's perturbation theory with r²SCAN. That functional gives this crystal a direct gap of only 0.15 eV, so the permittivity is a rough one, from a coarse k-mesh that avoids the points of high symmetry."], "caution": "Some of these results are doubtful; see the notes after them.", "values": {"host_band_gap_eV": 0.43, "stable_charges": [1, 0], "further_charges_may_be_stable": true, "transition_levels": [{"charges": "+1/0", "above_valence_band_eV": 0.0, "below_conduction_band_eV": 0.42}], "formation_energy_with_fermi_level_at_valence_band_top_eV": {"+1": 0.97, "0": 0.97, "-1": 1.47}, "formation_energy_with_fermi_level_in_mid_gap_eV": 0.97, "growth_for_these_energies": {"favours_the_defect": "most", "chemical_potentials_from_elements_at_0_K_eV": {"Sn": 0.0, "As": -0.72}, "in_equilibrium_with": ["elemental In", "elemental Sn"]}, "unpaired_electrons": {"+1": null, "0": 1}}, "structure": {"cell": {"a": 6.082}, "sites": [["In", "4a", 0, 0, 0], ["As", "4c", 0.25, 0.25, 0.25]], "relaxed_in": "r²SCAN+rVV10", "starting_structure": "a measured one from the Crystallography Open Database"}, "ground_state": {"method": "r²SCAN+rVV10", "program": "our DFT code", "energy_above_hull_meV_per_atom": 0, "magnetic_order": "none"}, "notes_on_the_results": {"notes": ["Aligned by the mean electrostatic potential, HSE06's valence-band top lies 0.14 eV below r²SCAN+rVV10's, and its conduction-band bottom 0.16 eV above r²SCAN+rVV10's, whose gap is 0.13 eV with the supercell's settings. Unless it is said below, a deep level stays put while those edges move, so its depth changes by that edge's shift.", "With r²SCAN+rVV10, VASP also ran the states that are stable or nearly so in a larger supercell, of 128 atoms whose images lie 17.2 Å apart, but at a charge of 0, a carrier that was held in the first cell didn't stay localised there. So they all keep the first cell's energies, of which that state's is less sure than usual.", "No negative state was found to be stable in the gap (though the crossing (0/−1) lies only 0.07 eV inside the conduction band).", "At a charge of 0, with one unpaired electron and 47% of the atoms' spin on one Sn and two As, it has 4 In at 2.71 to 2.77 Å, where As had 4 In at 2.63 Å. At a charge of +1, with two unpaired electrons, it has 4 In at 2.75 to 2.84 Å, where As had 4 In at 2.63 Å.", "The spin isn't settled, since with no unpaired electrons the charge of +1 lies only about 0.11 eV higher than with two.", "The level (+1/0) lies inside r²SCAN's own valence band, and would leave the gap if it moved with that edge to HSE06's. The level (+1/0) lies so near the valence-band top that the charge +1 may not be stable. By a count of its electrons this Sn is a single acceptor, with a closed shell at a charge of −1. That misses being stable by no more than this method can err, so it may well be stable. Each charge's spin was chosen at a k-point that splits degenerate levels, and in PBEsol unless another came close there, so a higher one may be the true one. Only the nearest neighbours are listed, so longer bonds may be left out.", "The functionals r²SCAN+rVV10, HSE06 and DD-RSH-CAM agree that this defect can turn positive (a donor level), and that it is stable at a charge of +1 and 0. A level counts here however deep it is, and needn't dope the crystal. Further charges may be stable in each. The one level that can be compared is (+1/0): r²SCAN+rVV10, HSE06 and DD-RSH-CAM put it 0%, 14% and 23% of the way up their gaps, and differ by 23% of the gap. These results aren't independent: each hybrid starts from r²SCAN+rVV10's structures and spins and tries no other charge, and r²SCAN+rVV10 takes HSE06's band edges.", "The remaining notes are on the crystal's structure and ground state.", "In r²SCAN+rVV10, a gap as narrow as this crystal's is often half the real one, or less."]}, "run_times": {"this_property": ["Our DFT code, r²SCAN single point, 2 runs (2 atoms): 2 s (6×6×6 k-mesh) and 6 s (9×9×9 k-mesh) on 4 vCPUs (AMD EPYC 9R45).", "Our DFT code, r²SCAN single point with band energies, 4 runs (2 atoms, 7×7×7 k-mesh): from 3 s (bands at 2 k-points) to 5 s (bands at 4 k-points) on 4 vCPUs, summing to 16 s.", "Our DFT code, HSE06 single point with band energies, 2 runs (2 atoms, 7×7×7 k-mesh): 5 s (bands at 1 k-point) and 17 s (bands at 2 k-points) on 16 vCPUs (AMD EPYC).", "Our DFT code, r²SCAN DFPT permittivity and Born charges with their ground state (2 atoms, 5×5×5 k-mesh): 16 s on 4 vCPUs (Intel Xeon Platinum 8488C).", "Our DFT code, r²SCAN DFPT Γ-point phonons with their ground state (2 atoms, 5×5×5 k-mesh): 31 s on 4 vCPUs (Intel Xeon Platinum 8259CL).", "pydefect, finite-size charge corrections, 18 runs: 2 to 3 s each on 4 vCPUs, summing to 43 s.", "Its runs, timed or not, include those on the perfect crystal, and any on an element, but not those behind its hull of competing phases."]}}